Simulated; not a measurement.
{"formula": "Ta2Ru5As", "space_group": "Pbam", "property": "relaxed structure and formation energy", "method": {"name": "r²SCAN", "program": "dft", "known_error": "On alloys and other crystals with few anions or none in our tests, it missed measured formation enthalpies by 0.05 eV per atom and volumes by 1.5% on average. Its competing phases and elements may have used any of our builds. Put on one zero, their energies agreed within 0.13 meV per atom in nine of ten, but about one magnetic run in fifty ended in another state."}, "notes": ["A learned potential took the relaxation's first steps, and DFT finished it. No distortion of lower symmetry was looked for, except any that an order of spins or orbitals brings, so the crystal may be unstable against one.", "The values with spin–orbit coupling rest on a further run, with no atom moved. All the others leave it out.", "The hull is built from a list of measured and predicted phases of these elements, in the same method. Most of those were relaxed by a learned potential and then loosely by DFT, which in a few left the potential's cell as it was.", "In our tests the cohesive energies of 22 transition metals missed by 0.4 eV per atom on average, and a compound carries its elements' errors in proportion.", "The states at the Fermi level are averaged over about 0.1 eV.", "A label such as Ru1 counts that element's sites, in the structure's order.", "The formation energy is relative to bcc Ta, hcp Ru and black As (not its usual form).", "Our list of phases has no other structure of this formula, so none was compared."], "structure": {"cell": {"a": 5.421, "b": 10.609, "c": 4.046}, "sites": [["Ta", "4g", 0.1631, 0.1434, 0], ["Ru", "2b", 0, 0, 0.5], ["Ru", "4g", 0.1775, 0.3942, 0], ["Ru", "4h", 0.0825, 0.7492, 0.5], ["As", "2d", 0, 0.5, 0.5]], "relaxed_in": "r²SCAN", "before_relaxation": {"source": "a guess, made by putting other elements into another crystal's structure, and relaxing or resizing it with learned potentials", "space_group": "Pbam", "cell": {"a": 5.435, "b": 10.427, "c": 4.125}, "sites": [["Ta", "4g", 0.1473, 0.1427, 0], ["Ru", "2b", 0, 0, 0.5], ["Ru", "4g", 0.1698, 0.3933, 0], ["Ru", "4h", 0.108, 0.7366, 0.5], ["As", "2d", 0, 0.5, 0.5]]}}, "values": {"formation_energy_eV_per_atom": -0.406, "energy_above_hull_meV_per_atom": 0, "cohesive_energy_eV_per_atom": 6.69, "band_gap_eV": 0.0, "states_at_fermi_level_per_eV_per_atom": 0.34, "unenhanced_sommerfeld_coefficient_mJ_per_K2_per_mol_of_atoms": 0.8, "density_g_per_cm3": 13.45, "volume_Å3_per_atom": 14.54, "magnetic_order": "none", "formation_energy_with_spin_orbit_eV_per_atom": -0.408, "band_gap_with_spin_orbit_eV": 0.0, "states_at_fermi_level_with_spin_orbit_per_eV_per_atom": 0.35, "dimensions_of_bonding": 3, "is_polar": false, "nearest_neighbours_Å": {"Ru–As": 2.51, "Ta–Ru": 2.66}, "neighbours": {"Ta": "10 Ru at 2.66 to 2.82 Å and 2 As at 3.12 Å", "Ru1": "4 Ta at 2.68 Å, 6 Ru (2 at 2.70 and 4 at 2.90 Å) and 2 As at 2.71 Å", "Ru2": "2 As at 2.51 Å, 4 Ta (2 at 2.66, 1 at 2.78 and 1 at 2.82 Å) and 7 Ru (2 at 2.86, 4 at 2.90 and 1 at 2.96 Å)", "Ru3": "4 Ta (2 at 2.68 and 2 at 2.69 Å), 1 As at 2.68 Å and 7 Ru at 2.70 to 2.90 Å [1 more As at 3.49 Å]", "As": "8 Ru (4 at 2.51, 2 at 2.68 and 2 at 2.71 Å) and 4 Ta at 3.12 Å [distorted AsRu₈Ta₄ cuboctahedron]"}, "shortest_distances_of_other_pairs_Å": {"Ta–Ta": 3.52}, "lowest_mixture_of_other_formulas": [{"formula": "Ta3Ru5", "space_group": "Pbam", "share_of_atoms": 0.667, "formation_energy_eV_per_atom": -0.401, "structure_is_by_analogy": true}, {"formula": "RuAs2", "space_group": "Pnnm", "share_of_atoms": 0.188, "formation_energy_eV_per_atom": -0.451, "structure_is_from": "the Materials Project"}, {"formula": "Ru", "share_of_atoms": 0.146}], "energy_above_that_mixture_meV_per_atom": -54}, "notes_on_the_results": {"notes": ["No lower state came from starting with parallel spins."]}, "run_times": {"relaxation_and_ground_state": ["The learned potential PET-MAD, first guess at the structure, which DFT may not use (16 atoms): 12 s on 4 vCPUs (AMD EPYC).", "r²SCAN single point, 2 runs (16 atoms): 15 s (140 k-points, light settings) and 30 s (48 k-points, spin-polarised) on 4 vCPUs (AMD EPYC).", "r²SCAN single point, 3 runs (16 atoms): from 14 s (378 k-points) to 15 s (140 k-points, spin-polarised, light settings) on 16 vCPUs (AMD EPYC), summing to 44 s.", "r²SCAN relaxation (16 atoms, 168 k-points, 7 steps): 13 s on 16 vCPUs (AMD EPYC).", "r²SCAN single point with band energies (16 atoms, 192 k-points, bands at 183 k-points): 20 s on 16 vCPUs (AMD EPYC).", "r²SCAN single point with density of states (16 atoms, 108 k-points, 864-point k-mesh for the density of states): 17 s on 16 vCPUs (AMD EPYC).", "r²SCAN+SOC single point with density of states (16 atoms, 108 k-points, 864-point k-mesh for the density of states): 67 s on 16 vCPUs (AMD EPYC).", "Together these used 47 vCPU-minutes."]}}